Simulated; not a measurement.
{"title": "A matched pair for the selective deposition of Ru: Ru(EtCp)₂, with PhNMe₂ as the inhibitor, on Ru(0001) and on SiOCH", "precursor": "Ru(EtCp)₂ [bis(ethylcyclopentadienyl)ruthenium]", "inhibitor": "PhNMe₂ [N,N-dimethylaniline]", "co-reactant": "H₂ [hydrogen]", "series": ["Selective deposition: Ru(EtCp)₂ [bis(ethylcyclopentadienyl)ruthenium], after each inhibitor, on two surfaces. The first is bare Ru(0001), and the second is methylated amorphous SiO₂ (a model of SiOCH), with 2.8 Si–CH₃ and 1.4 OH per nm²"], "method": "Plane-wave PAW DFT, on periodic slabs. Learned potentials quenched any glass and proposed the poses and paths, and r²SCAN+rVV10 refined the lowest, so it gives the structures, bond lengths and charges. The other functionals' energies are single points on those structures, with hybrids only where the slab has a gap. A lower pose or path may exist, and only a few sorts of first reaction were searched. On a layer those were up to three sorts at what is left of the surface, and one attack on the inhibitor.", "known_errors": "Such calculations failed our test of whether they predict a measured selectivity. A kinetic rule, which we fixed beforehand, turned their energies into a call of growth on one surface, on the other, or with no selectivity. It was right for 22 of 50 published cases (44%), where always saying “no selectivity” is right for 25. Of the 25 selective cases it got 6 and had 3 backwards, and it called 9 of the other 25 selective. Where all the functionals agreed it was right for 19 of 38. On 24 further cases it got 11, as does that same guess. This tests the slabs, the energies and that rule together, and says nothing of any one energy's accuracy. The simpler comparisons of rates that are given here weren't tested themselves, and neither they nor the methods' agreement should be read as a forecast of whether or where a film grows. Each surface is one small, ideal patch, which is taken to stay as it is. A rate is that of the most reactive site that was found, however scarce, so a face with few such sites can seem as reactive as one with many. Steps, grain boundaries, dirt, later reactions, the precursor's decomposition in the gas and the growth of nuclei are left out, so a ratio of first steps' rates isn't a film's selectivity. This method's transition states missed our check against measurements: r²SCAN+rVV10 put 18 of 19, mostly of small molecules on silicon and metals, lower against the gas than experiments do, and was off by 0.38 eV on average (76% of their mean size, or 3.7 decades in a rate at 250 °C), and rev-vdW-DF2 by 0.30 eV (59%). A second check judged r²SCAN+rVV10's mean errors by pass marks that we fixed beforehand. Its measurements are mostly of small molecules, and its desorptions mostly of weakly bound ones, near 200 K. The 55 free-energy barriers to desorption from metals were 22% off, mostly too high, which passes, but is no better than guessing one value for all (rev-vdW-DF2 was 30% off, mostly too low, and misses). Without Au and Ag r²SCAN+rVV10's error is 32%, which would miss. The 31 on bare oxides and graphite were 18% off, which passes (rev-vdW-DF2 was 29% off, and misses). The 20 prefactors of desorption were 1.5 decades off, mostly too high, which only just passes, but is no better than guessing one value for all. The 16 free-energy barriers to a first reaction on metals were 26% off, mostly too low, which misses (rev-vdW-DF2 was 26% off, mostly too low, and misses). The 14 free-energy barriers to a layer's decomposition on metals were 51% off, mostly too high, which misses, and is no better than guessing one value for all (rev-vdW-DF2 was 50% off, and misses). The worst was four times too high, in a perfect layer that left its fragments no free site, and 3 more layers gave no value. The 10 chances that a precursor reacts at a collision were 4.2 decades off, too high in 8, which misses, and is no better than guessing one value for all (rev-vdW-DF2 was 4.0 decades off, too high in 8, and misses). About half of those references are our estimates from the dose that saturates a face, whereas the calculation is for its best site. The 12 chances that H₂ or CH₄ reacts at a collision with a metal were 1.6 decades off, too high in 12, which passes (rev-vdW-DF2 was 1.0 decades off, too high in 10, and passes). The 43 full layers' densities were 27% off, which misses. On metals the outcome was right for 42 of 43 molecules that react on heating, and 18 of 27 that leave whole, which misses. Another 5 of its slowest cases hadn't ended. No rate was checked for a precursor of Mo, Ru or Hf, on a native oxide, or for any precursor on a layer. The SiOCH slab may not be in its lowest form. ", "definitions": "Energies are electronic ones, in eV, with no zero-point term. A binding energy, a top and a reaction energy count from the surface and the molecule apart, and are negative where they lie lower. A reaction's top is its highest saddle, or what stands in for one, and its products may lie higher still. Its barrier is that top above the whole molecule's bound state, as it's given. No barrier was searched between that state and the gas or a path's start, so the desorption barrier is taken as the binding's size. A reaction's values are those of the site where its path was followed, and its product may lie lower at another. A table of the fastest reaction's rates takes each method's own fastest at each temperature. But on a layer each reaction's way in from the gas was followed too, and gives the top where it's the harder step. A layer's loss counts from the intact layer, with any co-reactant apart. It's that of one of the better-held molecules, so a weaker one may go sooner, and the last ones later. A method that has no value for it is given r²SCAN+rVV10's in the fates. Those and the uptakes are a freshly dosed layer's, before any co-reactant. A star marks what is bound to the surface, and ·H a molecule or ligand that has taken up a hydrogen.", "rates": {"about": "Rates are by transition-state theory, from each named method's energies on r²SCAN+rVV10's structures, with a value for each temperature. The spread is the range of the methods' logarithms. rev-vdW-DF2 and optB88-vdW are close kin, so their agreement shows little. Gases are ideal, with their translation, rigid rotation, symmetry number and spin. Calculated vibrations are r²SCAN+rVV10's harmonic ones, of the whole molecule and of the surface's light atoms that it engages. A small imaginary one counts as real, and any under 50 cm⁻¹ is raised to that. Estimated vibrations come from a rule of ours, which turns a gas's rigid motions into soft vibrations and is fitted to calculated ones, so their prefactors are only typical ones. On 919 calculated states, most of them outside that fit, it misses the free energy's thermal part by 12% on average (about 13-fold in a rate at 280 °C), and by far more with bulky ligands, so it's shifted to match a like calculated state where there is one. For a bulky precursor that is bonded or reacting on an insulator's layer, that shift instead comes from fits of ours to how tightly its structure is held, made on about 4,000 calculated states. With each face left out in turn, they miss those states' thermal part by 5% on average (about threefold in a rate at 250 °C). They're less sure in the most crowded states, and at a top that is no saddle. On a conductor's layer the same fits are used, and are less sure, since they were made on insulators. They're corrected there by half of their mean miss on the clean face, for that precursor or else for others. Every site is taken to cover 0.2 nm², to match the calculated one, to ignore its neighbours and to trap each molecule that strikes it while it's empty. Desorption follows from that by detailed balance. “At once” marks a constant over kT/h, about 10¹³ s⁻¹, where this theory fails and no spread is given. A reaction's rate is how fast an unreacted site is converted for good, if that were its only reaction. A product can fall back until its by-product leaves, or until a further step uses it up, which is assumed to take a second. Only the time that a site spends unreacted is counted, so a rate can exceed that step's. A reaction with no barrier, whose product lies below the bound molecule, is taken straight from the gas, with no wait as that molecule, so its rate is an upper limit. A layer's group that leaves as a molecule counts as lost only once it's in the gas. An H atom that splits off an arriving molecule on a metal is assumed not to return. The rate includes the wait for a molecule, so it can't exceed the collisions, and methods that all reach that limit may still differ on the barrier. Tunnelling, other conformers and a weakly bound molecule's free gliding are left out, so the spread isn't the whole error. These are single steps on an ideal face, and not rates of growth.", "celsius": [150, 250, 350], "pressures_Pa": {"precursor": 10, "inhibitor": 100, "co-reactant": 100}}, "surfaces": {"Ru(0001)": {"is": "bare Ru(0001)", "work_function_eV": {"r²SCAN+rVV10": 5.15}}, "SiOCH": {"is": "methylated amorphous SiO₂ (a model of SiOCH), with 2.8 Si–CH₃ and 1.4 OH per nm²", "note": "This is one patch of 1.5 nm² of one glass, whose sites differ from each other and from other patches'. It has strained small rings, and hollows about 5 Å deep. Its methyls are all on top, where a real low-k film also has them inside, and often pores.", "slab's_band_edges_from_the_vacuum_eV": {"r²SCAN+rVV10": {"highest_filled": -7.73, "lowest_empty": -1.43}, "HSE06-D3(BJ)": {"highest_filled": -8.57, "lowest_empty": -1.24}}}}, "precursor_on_the_clean_surfaces": {"Ru(0001)": {"cell": "1.01 nm², 64 atoms before the gas, 3×3 k-points and 510 eV", "doubts": ["Some of these results are doubtful; see the notes after them."], "whole_molecule": {"held_by": "3 bonds between its Ru and the face's Ru and 5 bonds between its C and the face's Ru", "shortest_distances_Å": {"its Ru to the face's Ru": 2.56, "its C to the face's Ru": 2.14}, "its_most_stretched_bond": "Ru–C, by 114%", "bader_charge_of_the_bound_molecule_e": -0.38, "binding_energy_eV": {"r²SCAN+rVV10": -3.15, "rev-vdW-DF2": -2.7, "optB88-vdW": -2.62, "spread": "0.53 eV (17%)"}, "vibrations": "calculated", "desorption": {"log10_prefactor_per_second_at_250_C": 18.1, "log10_rate_constant_per_second": {"r²SCAN+rVV10": [-20.3, -13.0, -8.0], "rev-vdW-DF2": [-15.0, -8.6, -4.3], "optB88-vdW": [-14.0, -7.9, -3.7], "spread": [6.3, 5.1, 4.3]}}}, "fastest_reaction_by_r²SCAN+rVV10_at_250_C": {"equation": "Ru(EtCp)₂ → C₁₄H₁₇Ru* + H*, by C–H scission", "doubts": ["Its top is the highest structure on the lowest way through all that DFT's search calculated, and may be no true saddle.", "Some of these results are doubtful; see the notes after them."], "sort": "scission of one of its C–H bonds", "lengths_at_its_top_Å": {"C–H, parting": 1.44}, "bader_charge_of_the_gas's_atoms_at_its_end_e": -0.59, "reaction_energy_eV": {"r²SCAN+rVV10": -3.94, "rev-vdW-DF2": -3.44, "optB88-vdW": -3.31, "spread": "0.63 eV (16%)"}, "vibrations": "calculated", "log10_prefactor_per_second_at_250_C": 13.0, "notes_on_the_results": {"doubts": ["An approximate top stands in for its transition state, so its rate is rough.", "On its path the molecule comes near its periodic image, so the values include that contact."]}}, "other_reactions": [{"equation": "Ru(EtCp)₂ → Ru(EtCp)* + EtCp*", "no_result": "DFT followed it, but its top, its product or its rate was unsound, so its values are left out. As calculated it wasn't clearly faster than those that are given, though it might be."}], "notes_on_the_results": {"doubts": ["The bound molecule comes within 2.3 Å of its periodic image, so its energy includes that contact.", "The bound molecule has a bond far longer than in the gas (Ru–C, by 114%), so it's only loosely called whole. Its binding, and the barriers that count from it, are those of a molecule that has already opened or partly come apart."]}}, "SiOCH": {"cell": "1.45 nm², 109 atoms before the gas, 1×1 k-points and 540 eV", "whole_molecule": {"held_by": "no bond or hydrogen bond, going by distances", "shortest_distances_Å": {"its C to the face's H": 2.1}, "bader_charge_of_the_bound_molecule_e": 0.03, "binding_energy_eV": {"r²SCAN+rVV10": -0.84, "rev-vdW-DF2": -0.77, "optB88-vdW": -1.1, "HSE06-D3(BJ)": -0.97, "ωB97M-V": -0.9, "spread": "0.33 eV (39%)"}, "vibrations": "calculated", "desorption": {"log10_prefactor_per_second_at_250_C": 17.3, "log10_rate_constant_per_second": {"r²SCAN+rVV10": [8.6, 10.3, 11.4], "rev-vdW-DF2": [9.3, 10.9, 11.9], "optB88-vdW": [5.5, 7.8, 9.3], "HSE06-D3(BJ)": [7.0, 9.0, 10.3], "ωB97M-V": [7.8, 9.6, 10.8], "spread": [3.8, 3.1, 2.6]}}}, "fastest_reaction_by_r²SCAN+rVV10_at_250_C": {"equation": "O–H* + Ru(EtCp)₂ → O–Ru(EtCp)* + EtCpH", "doubts": ["Some of these results are doubtful; see the notes after them."], "sort": "exchange of its EtCp with the face's O–H", "lengths_at_its_top_Å": {"O–H, parting": 1.24, "H–C, forming": 1.35, "Ru–O, forming": 2.17}, "reaction_energy_with_the_by_product_in_the_gas_eV": {"r²SCAN+rVV10": 1.98, "rev-vdW-DF2": 1.89, "optB88-vdW": 1.57, "HSE06-D3(BJ)": 1.96, "ωB97M-V": 2.02, "spread": "0.45 eV (23%)"}, "desorption_barrier_of_the_by_product_eV": {"r²SCAN+rVV10": 1.73, "rev-vdW-DF2": 1.62, "optB88-vdW": 1.71, "HSE06-D3(BJ)": 1.57, "ωB97M-V": 1.57, "spread": "0.16 eV (9%)"}, "vibrations": "calculated", "log10_prefactor_per_second_at_250_C": 12.2, "notes_on_the_results": {"doubts": ["A stretch of its way has no located saddle, and a higher one may lie there."]}}}}, "inhibitor_on_the_clean_surfaces": {"Ru(0001)": {"cell": "1.01 nm², 64 atoms before the gas, 3×3 k-points and 510 eV", "whole_molecule": {"held_by": "3 bonds between its C and the face's Ru and 1 bond between its N and the face's Ru", "shortest_distances_Å": {"its C to the face's Ru": 2.15, "its N to the face's Ru": 2.27}, "its_most_stretched_bond": "C–C, by 4%", "bader_charge_of_the_bound_molecule_e": -0.35, "binding_energy_eV": {"r²SCAN+rVV10": -3.63, "rev-vdW-DF2": -3.11, "optB88-vdW": -2.86, "spread": "0.77 eV (21%)"}, "vibrations": "calculated", "desorption": {"log10_prefactor_per_second_at_250_C": 20.0, "log10_rate_constant_per_second": {"r²SCAN+rVV10": [-23.2, -14.9, -9.3], "rev-vdW-DF2": [-17.1, -9.9, -5.2], "optB88-vdW": [-14.1, -7.5, -3.1], "spread": [9.1, 7.4, 6.2]}}}, "fastest_reaction_by_r²SCAN+rVV10_at_250_C": {"equation": "PhNMe₂ → C₈H₁₀N* + H*, by C–H scission", "doubts": ["Some of these results are doubtful; see the notes after them."], "sort": "scission of one of its C–H bonds", "lengths_at_its_top_Å": {"C–H, parting": 1.44}, "bader_charge_of_the_gas's_atoms_at_its_end_e": -0.87, "reaction_energy_eV": {"r²SCAN+rVV10": -3.85, "rev-vdW-DF2": -3.3, "optB88-vdW": -2.95, "spread": "0.90 eV (23%)"}, "vibrations": "calculated", "log10_prefactor_per_second_at_250_C": 12.9, "notes_on_the_results": {"doubts": ["By r²SCAN+rVV10 at 250 °C its H could return within a second, so its rate holds only if that H is carried off."]}}}, "SiOCH": {"cell": "1.45 nm², 109 atoms before the gas, 1×1 k-points and 540 eV", "whole_molecule": {"held_by": "1 hydrogen bond between its N and the face's H", "shortest_distances_Å": {"its N to the face's H": 1.85}, "bader_charge_of_the_bound_molecule_e": 0.07, "binding_energy_eV": {"r²SCAN+rVV10": -0.89, "rev-vdW-DF2": -0.84, "optB88-vdW": -1.11, "HSE06-D3(BJ)": -0.98, "ωB97M-V": -0.98, "spread": "0.27 eV (30%)"}, "vibrations": "calculated", "desorption": {"log10_prefactor_per_second_at_250_C": 18.3, "log10_rate_constant_per_second": {"r²SCAN+rVV10": [8.9, 10.7, 11.9], "rev-vdW-DF2": [9.5, 11.2, 12.3], "optB88-vdW": [6.3, 8.6, 10.1], "HSE06-D3(BJ)": [7.8, 9.8, 11.1], "ωB97M-V": [7.8, 9.8, 11.2], "spread": [3.2, 2.6, 2.2]}}}, "reactions": "None was found, of the sorts that are searched."}}, "inhibitor_layers": {"Ru(0001)": {"form": "a layer of C₈H₁₀N from PhNMe₂, held by C–Ru and N–Ru bonds (PhNMe₂ → C₈H₁₀N* + ½ H₂)", "molecules_in_the_cell": 3, "molecules_per_nm2": 1.9, "height_Å": 4.2, "bonds_to_the_face": {"N–Ru": {"for_each_molecule": 1.0, "mean_Å": 2.25}, "C–Ru": {"for_each_molecule": 7.0, "mean_Å": 2.24}}, "share_of_the_face_hidden_from_above": 0.9, "widest_opening_from_above_Å": 1.9, "widest_opening_with_one_missing_Å": 6.9, "energy_of_adding_the_first_eV": {"r²SCAN+rVV10": -3.36, "rev-vdW-DF2": -2.94, "optB88-vdW": -2.65, "spread": "0.71 eV (21%)"}, "loss_by_H₂": {"equation": "C₈H₁₀N* + H₂ → PhNMe₂ + H*", "doubts": ["Some of these results are doubtful; see the notes after them."], "note": "In r²SCAN+rVV10 its top is crossed far faster than this, and the rate is set by the escape of what leaves.", "reaction_energy_with_the_by_product_adsorbed_eV": {"r²SCAN+rVV10": -0.85, "rev-vdW-DF2": -0.67, "optB88-vdW": -0.64, "spread": "0.21 eV (25%)"}, "reaction_energy_with_the_by_product_in_the_gas_eV": {"r²SCAN+rVV10": 1.66, "rev-vdW-DF2": 1.42, "optB88-vdW": 1.28, "spread": "0.38 eV (23%)"}, "vibrations": "calculated", "log10_rate_per_molecule_per_second": {"r²SCAN+rVV10": [-13.0, -6.9, -3.9], "rev-vdW-DF2": [-8.2, -4.3, -1.9], "optB88-vdW": [-6.3, -3.0, -0.9], "spread": [6.7, 3.9, 3.0]}, "notes_on_the_results": {"doubts": ["Its saddle is very loose, or another motion's.", "The layer is crowded, in that its weakest molecule gains 1.3 eV less than a lone one in r²SCAN+rVV10. Any one molecule's loss can relieve that, so a fast loss may only thin the layer."]}}}, "SiOCH": {"no_layer": "No layer was built, since by r²SCAN+rVV10 the whole molecule leaves within a second even at 100 °C, and no reaction that was found would leave a lasting product within an hour at 1 kPa and up to 400 °C."}}, "precursor_on_a_full_layer": {"Ru(0001)": {"cell": "1.57 nm², with 157 atoms in the slab and its layer, 2×2 k-points and a cutoff of 510 eV", "not_searched": ["The clean face's reaction Ru(EtCp)₂ → Ru(EtCp)* + EtCp* wasn't searched here."], "whole_molecule": {"held_by": "no bond or hydrogen bond, going by distances", "shortest_distances_Å": {"its C to an inhibitor's H": 2.57}, "height_of_its_Ru_above_the_undisturbed_layer's_highest_heavy_atom_Å": 2.6, "bader_charge_of_the_bound_molecule_e": -0.01, "binding_energy_eV": {"r²SCAN+rVV10": -0.89, "rev-vdW-DF2": -0.73, "optB88-vdW": -0.98, "spread": "0.25 eV (28%)"}, "vibrations": "estimated", "desorption": {"log10_prefactor_per_second_at_250_C": 18.2, "log10_rate_constant_per_second": {"r²SCAN+rVV10": [8.9, 10.7, 11.9], "rev-vdW-DF2": [10.8, 12.3, "at once"], "optB88-vdW": [7.9, 9.9, 11.2], "spread": [2.9, 2.4, null]}}}, "fastest_reaction_by_r²SCAN+rVV10_at_250_C": {"equation": "Ru(EtCp)₂ → C₁₄H₁₇Ru* + H*, by C–H scission", "doubts": ["Some of these results are doubtful; see the notes after them."], "sort": "scission of one of its C–H bonds", "lengths_at_its_top_Å": {"C–H, parting": 1.66}, "reaction_energy_eV": {"r²SCAN+rVV10": 0.44, "rev-vdW-DF2": 0.66, "optB88-vdW": 0.54, "spread": "0.22 eV (50%)"}, "vibrations": "estimated", "log10_prefactor_per_second_at_250_C": 12.3, "notes_on_the_results": {"doubts": ["By r²SCAN+rVV10 at 250 °C its H could return within a second, so its rate holds only if that H is carried off."]}}}}, "precursor_on_a_layer_with_one_molecule_missing": {"Ru(0001)": {"cell": "1.57 nm², with 138 atoms in the slab and its layer, 2×2 k-points and a cutoff of 510 eV", "not_searched": ["No further reaction was searched, since in the learned potential the precursor reacts freely with the face itself."], "whole_molecule": {"held_by": "no bond or hydrogen bond, going by distances", "shortest_distances_Å": {"its C to the face's Ru": 2.76}, "height_of_its_Ru_above_the_undisturbed_layer's_highest_heavy_atom_Å": 1.4, "bader_charge_of_the_bound_molecule_e": -0.07, "binding_energy_eV": {"r²SCAN+rVV10": -1.16, "rev-vdW-DF2": -0.88, "optB88-vdW": -1.12, "spread": "0.28 eV (24%)"}, "vibrations": "estimated", "desorption": {"log10_prefactor_per_second_at_250_C": 18.2, "log10_rate_constant_per_second": {"r²SCAN+rVV10": [5.8, 8.2, 9.8], "rev-vdW-DF2": [9.1, 10.9, 12.1], "optB88-vdW": [6.2, 8.5, 10.1], "spread": [3.3, 2.7, 2.3]}}}, "other_reactions": [{"equation": "Ru(EtCp)₂ → its products* (C–H parted)", "doubts": ["Some of these results are doubtful; see the notes after them."], "r²SCAN+rVV10": {"reaction_energy_eV": -1.53}, "notes_on_the_results": {"doubts": ["No barrier was found.", "At 250 °C its product mostly falls back.", "That nothing hinders its way from the gas is the learned potential's finding alone."]}}]}}, "comparison": {"about": "These are calculated steps on ideal slabs, and no forecast of whether or where a film grows, even where the methods agree. A rule that we built on such steps called 22 of 50 published cases of selective deposition rightly (44%), where always saying “no selectivity” gets 25. What follows comes from the same states as the rates above. The precursor's uptake is how often an empty site gains it for at least a second. Where the bound molecule stays that long, every collision is assumed to count, less any that a calculated saddle before that state turns back. Otherwise it's the collisions times the chance of its likeliest reaction that leaves its central atom there. It has a range where a product can fall back or carry that atom off, or where the whole molecule, if it ignored its neighbours, would fill most sites but leaves within a second, as the further step that uses that state up takes a second or no time. Where r²SCAN+rVV10 has a by-product leave within that second, its calculated exit is the further step, and gives no range. By our own criterion the inhibitor stays where a lone molecule takes the layer's form within 100 s at 100 Pa, and then can't return to the gas within a second. A form that loses an H to a metal, or an acidic one to a bare metallic nitride's N or a metal's adsorbed O (whose hop to the metal is assumed), stays instead unless it's over 0.2 eV uphill in free energy, with that H adsorbed or gone as H₂ at 0.1 Pa, and always where we lack the H's energy. The layer is then taken to be complete, unless heat removes one of its molecules, or takes one over the top of a scission on a metal (other than a β hydrogen's), within a second, which may only thin it, and the precursor then has no rate. Nor has it where a form that wouldn't last crosses such a top, or loses one of two fragments other than H, sooner than it returns to the gas. Otherwise, where no form stays the surface is taken to be clean, though a few molecules may still break there, and where only another form does, whose layer wasn't calculated, the precursor has no rate. A layer is full by our own cut-off on what a further molecule gains, and a missing molecule's site is as it was before the inhibitor came. Further bonds, cross-links and reactions of a molecule's leftover ligands are left out, and only a few sorts of loss were searched. A form that has given off a by-product is assumed not to return, though on a hydroxylated oxide it might, by taking a neighbouring OH's proton.", "the_inhibitor's_fate": {"Ru(0001)": {"note": "These leave out its decomposition, which has no calculated rate.", "r²SCAN+rVV10": ["stays unless it decomposes", "stays unless it decomposes", "stays unless it decomposes"], "rev-vdW-DF2": ["stays unless it decomposes", "stays unless it decomposes", "stays unless it decomposes"], "optB88-vdW": ["stays unless it decomposes", "stays unless it decomposes", "stays unless it decomposes"]}, "SiOCH": {"r²SCAN+rVV10": ["doesn't stay", "doesn't stay", "doesn't stay"], "rev-vdW-DF2": ["doesn't stay", "doesn't stay", "doesn't stay"], "optB88-vdW": ["doesn't stay", "doesn't stay", "doesn't stay"], "HSE06-D3(BJ)": ["doesn't stay", "doesn't stay", "doesn't stay"], "ωB97M-V": ["doesn't stay", "doesn't stay", "doesn't stay"]}}, "log10_of_the_precursor's_uptake_on_Ru(0001)_over_that_on_SiOCH": {"without the inhibitor": {"r²SCAN+rVV10": ["18.8 to 22.8", 18.6, 15.6], "rev-vdW-DF2": ["19.1 to 22.0", 17.8, 15.0], "optB88-vdW": ["14.4 to 18.1", 14.7, 12.4], "spread": [4.7, 3.9, 3.2]}}, "at_250_C": {"the inhibitor": "By r²SCAN+rVV10, on Ru(0001) the inhibitor stays unless it decomposes, and on SiOCH it doesn't stay. On Ru(0001) no rate is given for the layer's loss by heat. The film's own surface is like Ru(0001), so in this model further doses of the inhibitor would fare on the film as they do there.", "without the inhibitor": "By r²SCAN+rVV10, on Ru(0001) the precursor binds by 3.2 eV and stays, and is assumed to be taken up at every collision, which is an upper limit, as any barrier on its way in is left out. On Ru(0001) its bound state already has a bond far longer than in the gas, and so is partly reacted. On SiOCH the precursor is taken up by reacting (O–H* + Ru(EtCp)₂ → O–Ru(EtCp)* + EtCpH), at under 10^-10 s⁻¹. On SiOCH part of that reaction's way has no calculated top, so the rate may be too high. Its calculated uptake is at least tenfold faster on Ru(0001) by all 3 methods."}}, "run_times": {"about": "Measured hours of all the calculations that this pair draws on, most of which other records share. A card is a GPU.", "programs": ["dft", "dft", "PET-MAD-S 1.6.0", "simple-dftd3 1.7"], "r²SCAN+rVV10": {"core_hours": 2252.61, "card_hours": 0.3}, "rev-vdW-DF2": {"core_hours": 163.17}, "optB88-vdW": {"core_hours": 187.54}, "HSE06-D3(BJ)": {"core_hours": 0.09, "card_hours": 0.04}, "ωB97M-V": {"core_hours": 0.2, "card_hours": 0.09}, "searches, and other runs": {"core_hours": 410.41, "card_hours": 0.14}}}